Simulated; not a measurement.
{"formula": "CuMgZnF6", "space_group": "P4_2nm", "property": "electric field gradients and quadrupole couplings", "method": {"name": "r²SCAN+U (U = 3 eV on Cu)", "program": "dft", "known_error": "In our tests on 74 crystals, none a known magnet or with a U, 83 quadrupole couplings lay typically 10% from the measured ones, but small ones can be far off, and in four salts with nearly degenerate d orbitals Fe's Mössbauer splittings were mostly 1.6 to 3 times too large."}, "notes": ["The gradients are for atoms at rest. Vzz is the tensor's principal value of largest size. A coupling is the size of eQVzz/h, for the isotope's tabulated quadrupole moment Q (Stone, IAEA, INDC(NDS)-0833, 2021). A site's number counts its element's sites in the structure's order.", "The gradients are those of the magnetic state, whose order, uneven filling of the orbitals or slight distortion can give a site a gradient or an asymmetry that the structure's symmetry forbids. Where it makes a site's atoms differ, the largest is given. An NQR line leaves out the hyperfine field of that order, which would split it.", "The remaining notes are on the crystal's structure and ground state.", "In our tests on five chlorides and bromides, the gap in r²SCAN with a U was up to 1.5 eV too narrow. We have tested no fluoride, whose gap may be several eV too narrow.", "r²SCAN+U can choose the wrong magnetic order, or give one to a crystal that really has none."], "caution": "Some of these results are doubtful; see the notes after them.", "structure": {"cell": {"a": 4.606, "c": 9.474}, "sites": [["Cu", "2a", 0, 0, 0], ["Mg", "2a", 0, 0, 0.3332], ["Zn", "2a", 0, 0, 0.6688], ["F", "4c", 0.1976, 0.1976, 0.1723], ["F", "4c", 0.2036, 0.2036, 0.4973], ["F", "4c", 0.2021, 0.2021, 0.8323]], "relaxed_in": "r²SCAN+U (U = 3 eV on Cu)", "starting_structure": "a calculated one from the Alexandria database"}, "values": {"sites": {"Cu": {"Vzz_1e21_V_per_m2": 31.2, "asymmetry": 0.2, "Vzz_axis": "at right angles to c (towards a neighbouring F)", "isotope": "63Cu", "quadrupole_coupling_size_MHz": 166, "highest_NQR_line_MHz": 83.5}, "Mg": {"Vzz_1e21_V_per_m2": -1.21, "asymmetry": 0.74, "isotope": "25Mg", "quadrupole_coupling_size_MHz": 5.84, "highest_NQR_line_MHz": 1.61}, "Zn": {"Vzz_1e21_V_per_m2": -3.58, "asymmetry": 0.81, "isotope": "67Zn", "quadrupole_coupling_size_MHz": 10.6, "highest_NQR_line_MHz": 2.88}, "F1": {"Vzz_1e21_V_per_m2": -7.23, "asymmetry": 0.7}, "F2": {"Vzz_1e21_V_per_m2": 8.86, "asymmetry": 0.91}, "F3": {"Vzz_1e21_V_per_m2": -6.95, "asymmetry": 0.1}}}, "ground_state": {"method": "r²SCAN+U", "program": "dft", "energy_above_hull_meV_per_atom": 15, "magnetic_order": "antiferromagnetic"}, "notes_on_the_results": {"notes": ["By Löwdin's projections, Cu's d orbitals hold 9.13 electrons, and dxy + dx²−y² − (dxz + dyz)/2 − dz² is +0.82, with z along the axis of Vzz. These counts move charge from anions to cations, so they compare only between sites with like neighbours, and to about 0.03 electron. A positive imbalance makes Vzz more positive, but uneven p orbitals, which aren't counted, often outweigh it.", "Where the asymmetry is near 1, Vzz's sign and axis say little.", "The remaining notes are on the crystal's structure and ground state.", "The electrons with a U may settle in several states, and this is the lowest that a search found in this cell."]}, "run_times": {"this_property": ["r²SCAN+U single point with electric field gradients (36 atoms, 96 k-points, spin-polarised): 67 s on 16 vCPUs (AMD EPYC).", "r²SCAN+U single point (36 atoms, 96 k-points, spin-polarised): 75 s on 16 vCPUs (AMD EPYC).", "Together these used 38 vCPU-minutes."]}}